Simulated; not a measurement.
{"series": "Ti(CH3)Cl*, on the clean faces of conductors", "what_changes": "the face", "about": "These values are gathered from the members' own records, and the series may have further members that aren't given here. A pair of members is compared in the methods that have both. The methods disagree on it if two put it in opposite orders, each by more than any stated margin, and it's otherwise too close to tell if one is within that margin. Signs are counted likewise. A percentage is null where the mean size is within the margin. Agreement between methods doesn't show that they're right.", "quantities": [{"quantity": "the energy of Ti(solid) + CH4(g) + HCl(g) → Ti(CH3)Cl* + H2(g), in eV", "methods_and_checks": ["Plane-wave PAW DFT. rev-vdW-DF2 made the structures and vibrations, from starts that learned potentials proposed, and r²SCAN+rVV10, optB88-vdW and RPBE are single points on those structures. optB88-vdW is close kin to rev-vdW-DF2, so their agreement shows little, and RPBE has no dispersion, so it binds large fragments too weakly. A star marks what is adsorbed. Each fragment is alone in its cell on a clean face, where a film that grows is crowded and rough. Energies are electronic, with no zero-point energy unless they say so. Against 9 binding energies of H, O and small molecules on Ru, Rh and Ir, derived from measurements, the mean absolute error was 0.33 eV (29% of the mean size) in rev-vdW-DF2, 0.49 (43%) in r²SCAN+rVV10, 0.33 (29%) in optB88-vdW and 0.29 (25%) in RPBE. In rev-vdW-DF2, all of them were too strong. RPBE's error is mostly that of NH₃ and two alkanes, which it binds too weakly or not at all. In rev-vdW-DF2, 7 differences between them of over 0.2 eV (0.61 on average) were 25% off, and 100% had the right sign. So rev-vdW-DF2 missed our pass mark (0.2 eV and 25%, with differences under 50% off and 85% right in sign). Trends between faces are barely tested. No measured case had a halogen, a precursor or a large ligand, or was on Mo or a compound. In all 26 whole reactions that were checked against tabulated enthalpies (of metal halides, carbonyls and RuO₄), all four methods put the way from the gaseous precursor to the film too far uphill, by a mean 1.6 to 1.9 eV a molecule (47% to 57% of the mean size). Their spread doesn't show this error, and how it's shared among the steps is unknown."], "members": [{"member": "Al₃Ti(110)", "rev-vdW-DF2": -1.58, "r²SCAN+rVV10": -1.76, "optB88-vdW": -1.67, "RPBE": -0.97}, {"member": "C49-TiSi₂(021)", "rev-vdW-DF2": -2.12, "r²SCAN+rVV10": -2.38, "optB88-vdW": -2.15, "RPBE": -1.41}, {"member": "C54-TiSi₂(111)", "rev-vdW-DF2": -1.69, "r²SCAN+rVV10": -1.83, "optB88-vdW": -1.81, "RPBE": -1.08}, {"member": "C54-TiSi₂(131)", "rev-vdW-DF2": -3.06, "r²SCAN+rVV10": -3.31, "optB88-vdW": -3.17, "RPBE": -2.28}, {"member": "TiN(100)", "rev-vdW-DF2": -1.43, "r²SCAN+rVV10": -1.72, "optB88-vdW": -1.63, "RPBE": -0.44}, {"member": "Ti₅Si₃(0001)", "note": "It has no spin in r²SCAN+rVV10, which would make the slab a stronger magnet. Its energy includes rev-vdW-DF2's change with spin less the clean slab's, of -0.04 eV. It had the program's warning on its electronic state: unconfirmed state.", "rev-vdW-DF2": -2.6, "r²SCAN+rVV10": -2.77, "optB88-vdW": -2.62, "RPBE": -1.76}, {"member": "γ-TiAl(110)", "note": "It has a moment, but r²SCAN+rVV10 would make the whole slab a magnet. So that method ran without spin, and its energy includes rev-vdW-DF2's change with spin, of -0.01 eV. It has a moment in RPBE that differs from rev-vdW-DF2's by over 2 μB, so that energy may include the slab's own magnetism.", "rev-vdW-DF2": -1.79, "r²SCAN+rVV10": -2.0, "optB88-vdW": -1.89, "RPBE": -1.27}], "agreement": {"margin": 0.05, "all methods but RPBE": {"on_each_member's_sign": {"agree": 7, "disagree": 0}, "on_each_pair's_order": {"agree": 20, "disagree": 0, "too_close_to_tell": 1}}, "all methods": {"on_each_member's_sign": {"agree": 7, "disagree": 0}, "on_each_pair's_order": {"agree": 20, "disagree": 0, "too_close_to_tell": 1}}, "r²SCAN+rVV10 against rev-vdW-DF2": {"on_each_member's_sign": {"agree": 7, "disagree": 0}, "on_each_pair's_order": {"agree": 20, "disagree": 0, "too_close_to_tell": 1}, "mean_difference": -0.214, "mean_absolute_difference_as_percent_of_the_mean_size": 10.5, "mean_absolute_difference_in_changes_between_members_as_percent_of_their_mean_size": 9.5}, "optB88-vdW against rev-vdW-DF2": {"on_each_member's_sign": {"agree": 7, "disagree": 0}, "on_each_pair's_order": {"agree": 20, "disagree": 0, "too_close_to_tell": 1}, "mean_difference": -0.0957, "mean_absolute_difference_as_percent_of_the_mean_size": 4.7, "mean_absolute_difference_in_changes_between_members_as_percent_of_their_mean_size": 10.1}, "RPBE against rev-vdW-DF2": {"on_each_member's_sign": {"agree": 7, "disagree": 0}, "on_each_pair's_order": {"agree": 21, "disagree": 0}, "mean_difference": 0.723, "mean_absolute_difference_as_percent_of_the_mean_size": 35.5, "mean_absolute_difference_in_changes_between_members_as_percent_of_their_mean_size": 27.7}}}]}